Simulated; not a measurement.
{"formula": "Ba2Pd3AuIn4", "space_group": "P-4m2", "property": "electric field gradients and quadrupole couplings", "method": {"name": "r²SCAN", "program": "our DFT code", "known_error": "These runs use's own PAW data, which differ from the ground state's."}, "notes": ["The gradients are for atoms at rest. Vzz is the tensor's principal value of largest size. A coupling is the size of eQVzz/h, for the isotope's tabulated quadrupole moment Q (Stone, IAEA, INDC(NDS)-0833, 2021). A site's number counts its element's sites in the structure's order.", "Spin–orbit coupling is left out, which can move the gradients at and beside Au and In. In our tests it moved some heavy elements' by next to nothing, and Bi's in Bi₂Se₃ by over half."], "values": {"sites": {"Ba": {"Vzz_1e21_V_per_m2": 0.68, "asymmetry": 0.26, "isotope": "137Ba", "quadrupole_coupling_size_MHz": 3.86, "highest_NQR_line_MHz": 1.95}, "Pd1": {"Vzz_1e21_V_per_m2": 7.19, "asymmetry": 0.0, "isotope": "105Pd", "quadrupole_coupling_size_MHz": 115, "highest_NQR_line_MHz": 34.4}, "Pd2": {"Vzz_1e21_V_per_m2": -2.3, "asymmetry": 0.18, "isotope": "105Pd", "quadrupole_coupling_size_MHz": 36.7, "highest_NQR_line_MHz": 10.9}, "Au": {"Vzz_1e21_V_per_m2": 22.2, "asymmetry": 0.0, "Vzz_axis": "along c", "isotope": "197Au", "quadrupole_coupling_size_MHz": 293, "highest_NQR_line_MHz": 146}, "In1": {"Vzz_1e21_V_per_m2": 5.61, "asymmetry": 0.0, "isotope": "115In", "quadrupole_coupling_size_MHz": 105, "highest_NQR_line_MHz": 17.4}, "In2": {"Vzz_1e21_V_per_m2": 6.15, "asymmetry": 0.0, "isotope": "115In", "quadrupole_coupling_size_MHz": 115, "highest_NQR_line_MHz": 19.1}, "In3": {"Vzz_1e21_V_per_m2": -4.42, "asymmetry": 0.11, "isotope": "115In", "quadrupole_coupling_size_MHz": 82.5, "highest_NQR_line_MHz": 13.7}}}, "structure": {"cell": {"a": 4.898, "c": 10.495}, "sites": [["Ba", "2g", 0, 0.5, 0.2397], ["Pd", "1a", 0, 0, 0], ["Pd", "2g", 0, 0.5, 0.6201], ["Au", "1b", 0.5, 0.5, 0], ["In", "1c", 0.5, 0.5, 0.5], ["In", "1d", 0, 0, 0.5], ["In", "2g", 0, 0.5, 0.8777]], "relaxed_in": "r²SCAN", "starting_structure": "a calculated one from the Alexandria database"}, "ground_state": {"method": "r²SCAN", "program": "our DFT code", "energy_above_hull_meV_per_atom": 22, "magnetic_order": "none"}, "notes_on_the_results": {"notes": ["By Löwdin's projections in our DFT code, Au's d orbitals hold 9.66 electrons, and dxy + dx²−y² − (dxz + dyz)/2 − dz² is −0.02, with z along the axis of Vzz. These counts move charge from anions to cations, so they compare only between sites with like neighbours, and to about 0.03 electron. A positive imbalance makes Vzz more positive, but uneven p orbitals, which aren't counted, often outweigh it.", "The gradient at Pd1 and Pd2 is what is left of large parts that cancel. In our repeats of gradients over 0.3 × 10²¹ V/m² that passed our other checks, our DFT code's and VASP's sizes differed by over a quarter at 3 of 36 sites of Pd.", "The gradient at Au is less sure than the known error says. Those of linear gold(I) were 11 to 38% too small, and those of square-planar gold(III) up to 1.9 mm/s off, most of all where the measured one is near zero.", "At Ba, Pd1, Pd2, In1, In2 and In3, a coarser mesh of k-points may change the gradient by up to a quarter, or by 0.04 × 10²¹ V/m² where it is small."]}, "run_times": {"this_property": ["Our DFT code, r²SCAN single point with electric field gradients (10 atoms, 1,568 k-points): 3.4 min on 4 vCPUs (Intel Xeon).", "Our DFT code, r²SCAN single point with electric field gradients on a coarser k-mesh as a check (10 atoms, 726 k-points): 1.8 min on 4 vCPUs (Intel Xeon).", "Our DFT code, r²SCAN single point (10 atoms, 384 k-points): 56 s on 4 vCPUs (AMD EPYC).", "Together these used 24 vCPU-minutes."]}}